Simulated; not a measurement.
{"material": "amorphous Al₄₃Si₃₈Zr₁₀B₉ oxynitride with 16% N", "nominal_atomic_percent": {"Al": 16.47, "B": 3.45, "N": 9.87, "O": 51.83, "Si": 14.55, "Zr": 3.83}, "how_its_cells_were_made": "The learned potential PET-MAD-S 1.6 cooled 6 melts of about 100 atoms (starting temperature 4000 to 4500 K) at 110 to 120 K/ps, with its pressure corrected to DFT's, to 45% of their starting temperature, and then to 300 K in a few ps. VASP, in r²SCAN+rVV10 without spin, then relaxed each glass's atoms and volume at 0 K. Springs kept the hot anions from pairing. So fast a quench leaves more disorder than a real glass has, and the composition may really crystallise or unmix.", "cell": "Number 2 of 6. One cell's values scatter about the glass's.", "atoms_in_the_cell": {"Al": 16, "B": 4, "N": 10, "O": 51, "Si": 14, "Zr": 4}, "structure": {"method": "A learned potential's quench, last relaxed in r²SCAN+rVV10 by our DFT code.", "cubic_cell_side_angstrom": 10.599, "positions_angstrom": {"Al": [[0.56, 4.89, 2.97], [7.14, 7.49, 1.97], [2.84, 3.71, 1.1], [10.53, 2.0, 10.07], [8.92, 0.78, 1.73], [9.66, 8.74, 3.48], [4.88, 7.81, 10.33], [5.66, 8.87, 5.39], [9.81, 0.13, 5.88], [7.1, 1.0, 6.52], [1.85, 7.7, 9.95], [7.36, 10.04, 3.76], [5.8, 4.47, 2.05], [1.53, 7.41, 4.54], [3.02, 6.42, 1.92], [3.99, 1.4, 6.37]], "B": [[3.28, 0.95, 2.33], [1.94, 5.1, 9.94], [4.98, 2.05, 9.37], [4.24, 8.49, 7.92]], "N": [[2.14, 1.03, 3.3], [9.6, 5.78, 6.79], [7.55, 10.59, 8.28], [4.88, 9.18, 9.06], [5.02, 3.3, 8.69], [2.61, 3.87, 9.81], [1.45, 6.1, 9.02], [6.07, 1.23, 9.83], [3.72, 10.29, 1.76], [8.96, 1.25, 10.58]], "O": [[10.04, 1.7, 2.73], [7.92, 8.38, 3.24], [0.89, 0.88, 5.87], [1.75, 5.38, 0.74], [1.09, 1.38, 0.76], [6.08, 3.22, 3.21], [3.27, 7.45, 0.43], [8.83, 1.47, 6.36], [10.4, 3.71, 10.16], [4.42, 2.5, 5.15], [6.44, 7.36, 5.24], [5.66, 8.32, 1.31], [1.45, 3.45, 2.35], [4.55, 8.65, 6.65], [3.27, 0.04, 5.59], [7.93, 2.8, 8.55], [7.41, 0.47, 2.43], [10.59, 4.68, 4.59], [7.21, 5.16, 7.37], [4.05, 4.88, 1.8], [5.38, 0.75, 7.25], [3.48, 2.05, 1.5], [7.93, 7.87, 7.85], [9.35, 9.18, 9.68], [5.57, 4.91, 5.04], [1.83, 9.42, 9.72], [2.7, 2.42, 7.24], [6.43, 6.06, 2.81], [3.79, 1.33, 9.29], [6.89, 2.71, 5.79], [9.82, 9.54, 7.11], [5.48, 9.44, 3.7], [0.34, 7.55, 0.37], [9.79, 5.27, 1.99], [9.84, 9.51, 1.78], [8.52, 5.77, 9.33], [5.58, 6.37, 9.73], [0.79, 1.31, 8.67], [3.25, 7.58, 8.29], [10.23, 7.29, 4.41], [6.88, 10.19, 5.49], [3.7, 7.71, 3.0], [1.34, 9.2, 4.36], [8.42, 7.44, 0.81], [9.25, 10.16, 4.36], [6.72, 4.2, 0.62], [0.09, 3.21, 7.01], [1.89, 6.87, 6.14], [8.15, 5.43, 4.62], [1.73, 6.24, 3.18], [3.26, 4.98, 7.38]], "Si": [[5.82, 10.54, 8.7], [4.54, 8.98, 2.45], [6.63, 5.99, 4.5], [7.75, 1.42, 9.47], [2.37, 6.33, 7.56], [8.36, 6.29, 7.77], [8.7, 9.26, 8.21], [3.41, 3.67, 8.33], [9.66, 5.87, 5.14], [0.96, 1.88, 2.37], [5.73, 3.31, 4.76], [1.06, 1.99, 7.24], [9.62, 8.5, 0.5], [1.95, 0.07, 4.7]], "Zr": [[10.03, 5.51, 0.11], [6.49, 4.71, 9.36], [2.72, 0.27, 10.53], [8.69, 3.57, 6.79]]}}, "density": {"method": "The volume that VASP's r²SCAN+rVV10 gave after the learned potential's quench.", "known_error": "It was 4% from the measured density (root mean square) in 45 oxide glasses and dense films.", "g_per_cm3": 3.05}, "thermal_conductivity": {"method": "Calculated by the harmonic theory of Allen and Feldman, in r²SCAN+rVV10 without spin, by our plane-wave PAW DFT code. That relaxed the cell's atoms again at its volume, to 0.003 eV/Å, and found its force constants by perturbation theory, at 500 eV and Γ. They were interpolated to 4×4×4 wavevectors, with the long-ranged forces of the Born charges. A mode's diffusivity sums its couplings to the others by the heat flux, and we gave that sum's delta function a Gaussian's standard deviation of 1.6 meV, which is four spacings of the lower half of the modes. The modes have Bose–Einstein statistics, and the structure is frozen at every temperature. Anharmonicity, the long free paths of sound waves, any electrons' heat and a film's interfaces are left out.", "known_error": "It usually reads low, and it failed its check on films. For about 55 bulk oxide glasses at room temperature, it gave a median 0.8 of the measured value, and 0.65 to 1.1 for eight in ten. About a quarter of those were measured as diffusivities, which we multiplied by our own heat capacities. For 19 oxide and nitride films the median was 0.8 too, but that range was 0.5 to 1.6, and it predicted the changes between one laboratory's films no better than assuming none. In–Zn and In–Ga–Zn oxides read 0.45 to 0.75, and no oxide of Hf or Zr could be checked. Other temperatures are nearly unchecked, and the cold values can be much lower still, as Si₃N₄'s was at 100 K.", "at_300_k_w_per_m_k": 1.01, "along_x_y_and_z_at_300_k_w_per_m_k": [0.94, 1.09, 0.989], "by_temperature_w_per_m_k": {"100 K": 0.44, "150 K": 0.654, "200 K": 0.81, "250 K": 0.924, "300 K": 1.01, "400 K": 1.12, "500 K": 1.19, "600 K": 1.23}}, "dielectric_response": {"method": "Perturbation theory in r²SCAN+rVV10 by our DFT code, on a shifted 2×2×2 mesh, with the ions' part from the harmonic modes at Γ. One soft mode can dominate that part in a cell.", "known_error": "These weren't themselves checked against measurements. In 356 oxide cells both constants were a median 2% above those of a method in VASP, whose static constant erred by about 25% against measured oxides. That one was 1.6 to 1.8 times too high for five of nine films with much La or Zr, and only 0.4 to 0.6 of the four highest measured constants, those of Nb₂O₅, SrTa₂O₆, LaLuO₃ and a bismuth borate.", "electronic_dielectric_constant": 2.95, "static_dielectric_constant": 7.88, "mean_born_charges_e": {"Al": 2.84, "B": 1.96, "N": -2.08, "O": -1.86, "Si": 3.23, "Zr": 4.32}}, "run_times": ["r²SCAN+rVV10 relaxation, perturbation theory with a field and Allen–Feldman sums in our DFT code (99 atoms): 426 s on 16 vCPUs (AMD EPYC)."]}